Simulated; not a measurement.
{"formula": "LaNi2Ga3", "space_group": "Cmcm", "property": "optical response and colour of a metal", "method": {"name": "r²SCAN", "program": "dft", "known_error": "In our tests on 21 metals, its reflectance near 633 nm missed the measured one by 4 percentage points in the median, but by 19 to 28 in copper, TiN and AuAl₂, and in an earlier test by 38 in VN."}, "notes": ["The spectrum is that of independent particles, without local fields or spin–orbit coupling. The free electrons' damping isn't calculated, but taken as 0.1 eV. The transitions between bands are smeared by 0.1 eV, and their lifetimes, which would smooth peaks and dips, are left out.", "A reflectance is a flat surface's at normal incidence, and the colour is that of its mirror reflection in daylight. They and ε are means over polarisations. The film is free-standing and has that mean ε, and the sunlight is AM1.5G. The sphere is far smaller than the wavelength, and a value for a range is a mean over photon energy. The dip is the lowest clear local minimum from 390 to 750 nm, and its place is only rough.", "r²SCAN misplaces the f levels of La, so the transitions from or to them are unreliable.", "The lowest plasmon is taken as the first energy at which ε₁ rises through zero with an ε₂ under 2, or under 5 if that zero is sharp. The strongest peak of energy loss can lie far higher. Over 8 eV ε₁ often grazes zero, so the plasmon can be many eV wide, and another zero could have counted. Its energy hasn't been tested against measurement."], "caution": "The crystal's structure or ground state is in some doubt; see the notes after the results.", "structure": {"cell": {"a": 10.028, "b": 7.786, "c": 5.113}, "sites": [["La", "4c", 0, 0.158, 0.25], ["Ni", "8e", 0.2972, 0, 0], ["Ga", "4c", 0, 0.564, 0.25], ["Ga", "8g", 0.1929, 0.7801, 0.25]], "relaxed_in": "r²SCAN", "starting_structure": "a calculated one from the Alexandria database"}, "values": {"unscreened_plasma_energy_of_free_electrons_eV": 3.24, "least_unscreened_plasma_energy_over_polarisations_eV": 2.94, "polarisation_of_plasmon_and_onset": "along a", "lowest_plasmon_eV": 14.13, "interband_onset_eV": null, "reflectance_percent": {"450 nm": 48, "550 nm": 53, "633 nm": 53, "650 nm": 53}, "permittivity_at_633_nm": {"ε1": 3.3, "ε2": 20}, "dip_in_reflectance": {"wavelength_nm": 390, "reflectance_percent": 42}, "interband_ε2": {"0.5 eV": 62, "0.75 eV": 35, "1 eV": 30, "1.25 eV": 29, "1.5 eV": 22, "2 eV": 20, "3 eV": 11, "5 eV": 9.7}, "colour_CIELAB": {"L*": 78, "a*": -2, "b*": 4, "C*": 5}, "sunlight_absorbed_by_an_opaque_piece_percent": 44, "daylight_through_a_10_nm_film_percent": 23, "width_of_hyperbolic_range_eV": 0.0, "absorption_of_a_small_sphere_in_water_um2_per_um3": {"400 to 700 nm": 16, "700 to 1350 nm": 5.4}, "mean_interband_ε2_from_800_to_2500_nm": 33}, "ground_state": {"method": "r²SCAN", "program": "dft", "energy_above_hull_meV_per_atom": 0, "magnetic_order": "none"}, "notes_on_the_results": {"notes": ["The free electrons' plasma energy is 3.24 eV (3.6 along a, 3.2 along b and 2.9 along c). The plasmon is given for light polarised along a, where the crystal conducts best. That polarisation's ε₁ first rises through zero at 1.12 eV, but with an ε₂ of 33 that is too damped to count as a plasmon. The lowest zero that is sharp, or has little loss, is the plasmon at 14.13 eV.", "For light polarised along a, the ε₂ of the transitions between bands is already over 1 at 0.3 eV, the lowest energy that is looked at, so no onset is given. A clear window, in which it stays under 1 just above the plasmon, is looked for only where the plasmon lies under 5 eV.", "At 633 nm, by axis, ε is −4.3 + 18i along a, 2.2 + 20i along b and 12 + 23i along c. Depending on the polarisation, it reflects 57% along a, 52% along b and 51% along c, a contrast of 6 points.", "The absorption of a small sphere of it in water has no strong, clear peak between 0.5 and 5 eV, but rises to 55 μm² per μm³ by 5 eV. The sphere's plasmon needs ε₁ near −3.5 and a small ε₂.", "From 0.59 eV to 2.38 eV, ε₁ is negative for one polarisation and positive for another, and that is the widest of several such stretches. But to count as hyperbolic it has to be larger in size than ε₂ in both, and no such range is 0.05 eV wide. Within that stretch it comes nearest at 1.40 eV, where ε is −2.0 + 30i along a, −8.2 + 23i along b and 8.3 + 22i along c.", "The remaining notes are on the crystal's structure and ground state.", "Learned potentials relaxed some other structures of this formula and put them higher, and DFT didn't calculate them, so one may still be lower."]}, "run_times": {"this_property": ["r²SCAN single point with independent-particle optics (12 atoms, 288 k-points, 144-point k-mesh for the optics, 192 bands, k·p interpolation between the k-points): 3.1 min on 4 vCPUs (AMD EPYC)."]}}